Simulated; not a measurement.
{"material": "amorphous Sn₆₆Zn₂₇Hf₇ oxide", "nominal_atomic_percent": {"Hf": 2.56, "O": 63.37, "Sn": 24.18, "Zn": 9.89}, "how_its_cells_were_made": "The learned potential PET-MAD-S 1.6 cooled 6 melts of about 101 atoms (starting temperature 3200 to 4000 K) at 71 to 88 K/ps, with its pressure corrected to DFT's, to 45% of their starting temperature, and then to 300 K in a few ps. VASP, in r²SCAN+rVV10 without spin, then relaxed each glass's atoms and volume at 0 K. Springs kept the hot anions from pairing. So fast a quench leaves more disorder than a real glass has, and the composition may really crystallise or unmix.", "cell": "Number 2 of 6. One cell's values scatter about the glass's.", "atoms_in_the_cell": {"Hf": 2, "O": 64, "Sn": 25, "Zn": 10}, "structure": {"method": "A learned potential's quench, last relaxed in r²SCAN+rVV10 by our DFT code.", "cubic_cell_side_angstrom": 10.798, "positions_angstrom": {"Hf": [[9.09, 7.76, 0.33], [0.91, 10.59, 2.01]], "O": [[6.49, 3.57, 10.28], [10.19, 9.42, 1.22], [0.51, 10.68, 8.49], [7.92, 9.48, 0.13], [6.69, 3.91, 5.03], [7.69, 8.84, 7.46], [4.94, 8.15, 2.15], [7.67, 2.54, 7.41], [8.8, 0.36, 9.33], [4.92, 5.86, 10.2], [0.7, 2.55, 7.59], [8.99, 5.43, 0.49], [5.71, 5.35, 2.11], [9.8, 0.93, 2.8], [1.5, 9.52, 6.1], [7.73, 1.68, 0.63], [8.69, 7.12, 2.39], [7.27, 9.64, 2.69], [4.07, 10.69, 3.84], [7.22, 6.08, 8.23], [3.03, 7.73, 0.27], [3.94, 3.01, 0.23], [0.38, 5.63, 9.05], [2.7, 0.96, 9.52], [2.99, 6.86, 2.95], [3.26, 4.1, 3.04], [2.84, 1.16, 6.44], [5.28, 0.13, 1.35], [0.09, 0.97, 0.45], [7.12, 0.72, 4.82], [1.05, 3.35, 10.56], [0.4, 6.42, 3.93], [2.4, 10.1, 0.92], [1.48, 9.22, 3.45], [1.8, 4.09, 5.53], [4.48, 2.6, 4.95], [9.41, 2.78, 5.27], [7.0, 7.24, 0.14], [0.21, 6.9, 0.87], [4.65, 7.29, 7.54], [9.04, 4.23, 3.13], [5.76, 2.42, 2.59], [1.9, 8.12, 8.88], [2.57, 5.28, 0.67], [9.56, 9.18, 4.3], [9.71, 0.22, 6.45], [4.33, 5.37, 5.05], [5.73, 1.13, 9.53], [4.84, 2.97, 7.68], [9.49, 7.97, 9.2], [3.7, 8.19, 5.25], [1.71, 6.72, 6.15], [8.24, 6.57, 5.26], [5.58, 0.51, 6.82], [2.87, 4.83, 8.11], [5.13, 8.95, 10.04], [0.71, 4.04, 2.52], [9.83, 5.07, 6.87], [2.12, 1.61, 2.44], [6.27, 8.41, 4.94], [3.67, 9.85, 8.07], [0.93, 1.35, 4.64], [9.52, 2.84, 9.29], [10.21, 8.1, 6.79]], "Sn": [[4.16, 6.38, 1.28], [7.61, 2.07, 9.34], [5.25, 4.06, 3.61], [2.33, 5.56, 4.29], [2.31, 3.36, 1.33], [10.39, 2.71, 3.58], [6.32, 2.19, 6.02], [8.73, 6.87, 7.25], [9.03, 0.23, 0.71], [3.49, 8.82, 3.41], [1.61, 6.59, 10.24], [5.89, 7.27, 9.13], [7.92, 8.12, 3.9], [0.38, 8.21, 5.01], [4.16, 1.07, 8.11], [9.45, 9.73, 8.06], [2.96, 1.47, 4.37], [3.09, 9.52, 9.98], [6.18, 9.2, 0.98], [5.6, 1.99, 0.64], [2.86, 8.28, 7.06], [1.06, 4.93, 7.27], [0.69, 1.7, 9.49], [10.13, 5.67, 2.29], [0.89, 0.65, 6.6]], "Zn": [[9.54, 3.01, 7.19], [9.0, 0.3, 4.62], [6.0, 0.43, 3.24], [7.01, 5.17, 0.49], [8.52, 4.63, 5.0], [6.52, 9.81, 6.23], [5.25, 6.97, 5.68], [10.12, 4.39, 10.17], [4.39, 4.13, 9.38], [3.76, 4.08, 6.51]]}}, "density": {"method": "The volume that VASP's r²SCAN+rVV10 gave after the learned potential's quench.", "known_error": "It was 4% from the measured density (root mean square) in 45 oxide glasses and dense films.", "g_per_cm3": 6.6}, "thermal_conductivity": {"method": "Calculated by the harmonic theory of Allen and Feldman, in r²SCAN+rVV10 without spin, by our plane-wave PAW DFT code. That relaxed the cell's atoms again at its volume, to 0.003 eV/Å, and found its force constants by perturbation theory, at 500 eV and Γ. They were interpolated to 4×4×4 wavevectors, with the long-ranged forces of the Born charges. A mode's diffusivity sums its couplings to the others by the heat flux, and we gave that sum's delta function a Gaussian's standard deviation of 1 meV, which is four spacings of the lower half of the modes. The modes have Bose–Einstein statistics, and the structure is frozen at every temperature. Anharmonicity, the long free paths of sound waves, any electrons' heat and a film's interfaces are left out.", "known_error": "It usually reads low, and it failed its check on films. For about 55 bulk oxide glasses at room temperature, it gave a median 0.8 of the measured value, and 0.65 to 1.1 for eight in ten. About a quarter of those were measured as diffusivities, which we multiplied by our own heat capacities. For 19 oxide and nitride films the median was 0.8 too, but that range was 0.5 to 1.6, and it predicted the changes between one laboratory's films no better than assuming none. In–Zn and In–Ga–Zn oxides read 0.45 to 0.75, and no oxide of Hf or Zr could be checked. Other temperatures are nearly unchecked, and the cold values can be much lower still, as Si₃N₄'s was at 100 K.", "at_300_k_w_per_m_k": 0.817, "along_x_y_and_z_at_300_k_w_per_m_k": [0.781, 0.782, 0.889], "by_temperature_w_per_m_k": {"100 K": 0.439, "150 K": 0.589, "200 K": 0.693, "250 K": 0.766, "300 K": 0.817, "400 K": 0.881, "500 K": 0.916, "600 K": 0.936}}, "dielectric_response": {"method": "Perturbation theory in r²SCAN+rVV10 by our DFT code, on a shifted 2×2×2 mesh, with the ions' part from the harmonic modes at Γ. One soft mode can dominate that part in a cell.", "known_error": "These weren't themselves checked against measurements. In 356 oxide cells both constants were a median 2% above those of a method in VASP, whose static constant erred by about 25% against measured oxides. That one was 1.6 to 1.8 times too high for five of nine films with much La or Zr, and only 0.4 to 0.6 of the four highest measured constants, those of Nb₂O₅, SrTa₂O₆, LaLuO₃ and a bismuth borate.", "electronic_dielectric_constant": 4.29, "static_dielectric_constant": 15.6, "mean_born_charges_e": {"Hf": 5.06, "O": -2.11, "Sn": 4.09, "Zn": 2.24}}, "run_times": ["r²SCAN+rVV10 relaxation, perturbation theory with a field and Allen–Feldman sums in our DFT code (101 atoms): 625 s on 16 vCPUs (AMD EPYC)."]}